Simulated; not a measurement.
{"formula": "LaCoF5", "space_group": "C2/c", "property": "electric field gradients and quadrupole couplings", "method": {"name": "r²SCAN+U (U = 2.3 eV on Co)", "program": "dft", "known_error": "In our tests on 74 crystals, none a known magnet or with a U, 83 quadrupole couplings lay typically 10% from the measured ones, but small ones can be far off, and in four salts with nearly degenerate d orbitals Fe's Mössbauer splittings were mostly 1.6 to 3 times too large."}, "notes": ["The gradients are for atoms at rest. Vzz is the tensor's principal value of largest size. A coupling is the size of eQVzz/h, for the isotope's tabulated quadrupole moment Q (Stone, IAEA, INDC(NDS)-0833, 2021). A site's number counts its element's sites in the structure's order.", "The gradients are those of the magnetic state, whose order, uneven filling of the orbitals or slight distortion can give a site a gradient or an asymmetry that the structure's symmetry forbids. Where it makes a site's atoms differ, the largest is given. An NQR line leaves out the hyperfine field of that order, which would split it.", "The remaining notes are on the crystal's structure and ground state.", "In our tests on five chlorides and bromides, the gap in r²SCAN with a U was up to 1.5 eV too narrow. We have tested no fluoride, whose gap may be several eV too narrow.", "r²SCAN+U can choose the wrong magnetic order, or give one to a crystal that really has none."], "caution": "Some of these results are doubtful; see the notes after them.", "structure": {"cell": {"a": 9.355, "b": 6.788, "c": 7.965, "beta": 114.84}, "sites": [["La", "4e", 0, 0.444, 0.25], ["Co", "4a", 0, 0, 0], ["F", "4e", 0, 0.0894, 0.25], ["F", "8f", 0.01, 0.3043, 0.9695], ["F", "8f", 0.2322, 0.0222, 0.6201]], "relaxed_in": "r²SCAN+U (U = 2.3 eV on Co)", "starting_structure": "a calculated one from the Alexandria database"}, "values": {"sites": {"La": {"Vzz_1e21_V_per_m2": -6.38, "asymmetry": 0.31, "isotope": "139La", "quadrupole_coupling_size_MHz": 31.8, "highest_NQR_line_MHz": 6.74}, "Co": {"Vzz_1e21_V_per_m2": -8.85, "asymmetry": 0.67, "Vzz_axis": "at 87° to its shortest bond (to F)", "isotope": "59Co", "quadrupole_coupling_size_MHz": 89.9, "highest_NQR_line_MHz": 18.4}, "F1": {"Vzz_1e21_V_per_m2": 6.29, "asymmetry": 0.75}, "F2": {"Vzz_1e21_V_per_m2": 4.02, "asymmetry": 0.87}, "F3": {"Vzz_1e21_V_per_m2": 6.11, "asymmetry": 0.15}}}, "ground_state": {"method": "r²SCAN+U", "program": "dft", "energy_above_hull_meV_per_atom": 106, "magnetic_order": "antiferromagnetic"}, "notes_on_the_results": {"notes": ["By Löwdin's projections, Co's d orbitals hold 7.18 electrons, and dxy + dx²−y² − (dxz + dyz)/2 − dz² is −0.36, with z along the axis of Vzz. These counts move charge from anions to cations, so they compare only between sites with like neighbours, and to about 0.03 electron. A positive imbalance makes Vzz more positive, but uneven p orbitals, which aren't counted, often outweigh it.", "Where the asymmetry is near 1, Vzz's sign and axis say little.", "The remaining notes are on the crystal's structure and ground state.", "The electrons with a U may settle in several states, and this is the lowest that a search found in this cell."]}, "run_times": {"this_property": ["r²SCAN+U single point with electric field gradients (14 atoms, 192 k-points, spin-polarised): 36 s on 16 vCPUs (AMD EPYC).", "r²SCAN+U single point (14 atoms, 192 k-points, spin-polarised): 60 s on 16 vCPUs (AMD EPYC).", "Together these used 26 vCPU-minutes."]}}